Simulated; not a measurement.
{"formula": "CaNbVIr2", "space_group": "I-4m2", "property": "Bader charges", "method": {"name": "r²SCAN, with Bader's analysis of the density", "program": "our DFT code", "known_error": "In our tests on over 100 crystals, our DFT code's and VASP's mean charges of an element differed by 0.01 e in the median, and by about 0.3 e at most, in perchlorates, where our DFT code's match a calculation with all the electrons."}, "notes": ["A Bader charge is not an oxidation state: in a salt it's usually smaller, and in an alloy it also counts how the atoms share the space.", "Our own script averages the atoms' charges, and gives any maximum of the density on a bond between two like atoms of a non-metal or metalloid to those atoms.", "Electrons between the atoms, as in an electride, count as an atom's unless the density has a maximum there.", "The values leave out spin–orbit coupling."], "caution": "The crystal's structure or ground state is in some doubt; see the notes after the results.", "values": {"mean_charges_e": {"Ca": 1.41, "Nb": 1.2, "V": 1.09, "Ir": -1.85}, "mean_basin_volumes_Å3": {"Ca": 13.5, "Nb": 15.2, "V": 11.8, "Ir": 28.3}}, "structure": {"cell": {"a": 4.341, "c": 10.304}, "sites": [["Ca", "2a", 0, 0, 0], ["Nb", "2c", 0, 0.5, 0.25], ["V", "2d", 0, 0.5, 0.75], ["Ir", "4e", 0, 0, 0.3743]], "relaxed_in": "r²SCAN", "starting_structure": "a calculated one from the Alexandria database"}, "ground_state": {"method": "r²SCAN", "program": "our DFT code", "energy_above_hull_meV_per_atom": 67, "magnetic_order": "ferromagnetic", "kind_of_order_is_decided_in_this_method": false}, "notes_on_the_results": {"notes": ["The remaining notes are on the crystal's structure and ground state.", "The magnetic order is undecided, since the lowest states are too close to rank with confidence. DFT often gives a metal weak moments that the real one lacks, so this one's may not be real."]}, "run_times": {"this_property": ["Our DFT code, r²SCAN single point with Bader charges (5 atoms, 864 k-points, spin-polarised): 1.9 min on 4 vCPUs (Intel Xeon)."]}}